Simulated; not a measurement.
{"formula": "Sr2Cu2CoO2S2", "space_group": "I4/mmm", "property": "vacancy", "of": {"defect": "Co vacancy", "charge": 0}, "method": {"name": "r²SCAN supercell, relaxed in a fixed cell", "program": "dft", "known_error": "In 25 pure metals the vacancy's energy was 0.3 eV from the measured one on average and up to 1.1 eV off, and five vacancies other than O's in compounds with a gap were 0.2 to 1.1 eV too low; no alloy or metallic compound was checked, and of magnetic compounds only two oxides, whose O vacancies were 0.3 and 0.9 eV too high."}, "notes": ["It is in an antiferromagnetic supercell of 72 atoms that repeats every 11.0 Å.", "Only the neutral defect was calculated, though in a crystal with a gap a charged one may cost less.", "The remaining notes are on the crystal's structure and ground state.", "r²SCAN can choose the wrong magnetic order, or give one to a crystal that really has none.", "r²SCAN puts the magnetic metals Cr, Fe and Co too low in energy beside many of their compounds, so this crystal's energy above the hull may be too high."], "caution": "Some of these results are doubtful; see the notes after them.", "structure": {"cell": {"a": 3.94, "c": 18.192}, "sites": [["Sr", "4e", 0, 0, 0.4076], ["Cu", "4d", 0, 0.5, 0.25], ["Co", "2a", 0, 0, 0], ["O", "4c", 0, 0.5, 0], ["S", "4e", 0, 0, 0.174]], "relaxed_in": "r²SCAN", "starting_structure": "a measured one from the Crystallography Open Database"}, "values": {"formation_energy_with_its_atom_put_in_its_element_eV": 0.7, "the_same_with_no_atom_moved_eV": 2.31, "element_as": "ferromagnetic fcc Co (space group Fm-3m, lower in r²SCAN than its usual form)", "change_of_net_moment_muB": 1.0}, "ground_state": {"method": "r²SCAN", "program": "dft", "energy_above_hull_meV_per_atom": 65, "magnetic_order": "antiferromagnetic"}, "notes_on_the_results": {"notes": ["Relaxing moves the nearest atoms: 4 O by 0.17 Å outwards on average.", "The crystal's gap in r²SCAN is 1.36 eV, and the vacancy leaves 6.0 empty states in it, about 0.7 eV above the valence band (from 0.3 to 1.1 eV in this cell). Further empty levels lie down to about 0.2 eV under the conduction band.", "Many real oxides, nitrides and halides trap a hole on one or two anions beside a cation's vacancy, and a functional without exact exchange tends to spread it. So such a vacancy's empty levels may lie much deeper in the gap, and nothing here shows that it is a shallow acceptor.", "A learned potential (PET-OMat) gave DFT its first guess, and found no other low minimum by pushing the atoms around this vacancy. Three further starting structures for DFT had a new bond between two of the vacancy's anions. One of those gave the lowest form, though those anions moved apart again. Also relaxed: the same site from a starting structure with bonded anions, 0.04 eV higher (its largest move is O's 0.21 Å); the same site from its first guess, 0.11 eV higher (its largest move is O's 0.17 Å).", "The crystal lies above a mixture that has elemental Co, so Co's chemical potential in it may be above the element's, which would raise the energy by as much.", "The remaining notes are on the crystal's structure and ground state.", "In its magnetic order, a distortion strains the crystal by up to 0.9%, which is averaged out in the structure that is given.", "Without a U, the gap in r²SCAN of a compound with moments on an open d shell can be several times too narrow."]}, "run_times": {"this_property": ["The learned potential PET-OMat, relaxations of a supercell with a vacancy (71 atoms, 1 defect position): 53 s on 16 vCPUs (AMD EPYC).", "r²SCAN relaxation in a fixed cell, 5 runs (6 k-points, spin-polarised): from 97 s (71 atoms, 11 steps) to 8.2 min (71 atoms, 22 steps) on 16 vCPUs, summing to 21 min.", "r²SCAN single point, 8 runs (spin-polarised): from 81 s (71 atoms, 6 k-points) to 7.3 min (71 atoms, 18 k-points) on 16 vCPUs, summing to 31 min.", "r²SCAN single point, 2 runs (18 atoms, spin-polarised): 61 s (24 k-points) and 1.7 min (72 k-points) on 4 vCPUs (Intel Xeon).", "Together these used 14 vCPU-hours.", "Its runs, timed or not, include those on the perfect crystal, but not any shared ones behind its element's energy."]}}